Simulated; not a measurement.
{"formula": "CoAlW2O8", "space_group": "P-1", "property": "electronic permittivity and Born charges", "method": {"name": "HSE06 perturbation theory, with the ions held, on the structure from r²SCAN+U (U = 2.3 eV on Co and 3 eV on W), in its magnetic order", "program": "dft", "known_error": "In our tests of HSE06 on 15 magnetic insulators, beside four in which it gave no value or didn't finish, the electronic permittivity was typically 6% from the measured one, and no crystal's mean error was much over 10%, except in two compounds of Eu, whose values were 20 and 51% too high, but no tested crystal had a moment on a 4d or 5d metal."}, "notes": ["The indices and the reflectance, at normal incidence, hold well below the gap and above the vibrations, and the polarisability is by Clausius and Mossotti's relation. A single permittivity is a mean over directions, and the single index and the reflectance follow from the mean electronic permittivity. The principal indices are listed lowest first, and the birefringence is their spread.", "Tensors have x along a and y in the plane of a and b, and a Born tensor is that of the atom at its site's listed position, with a row for each direction of the field. An element's sites are numbered in the structure's order.", "The structure's stability wasn't tested in HSE06.", "The values leave out spin–orbit coupling.", "The remaining notes are on the crystal's structure and ground state.", "The gap in r²SCAN+U may be too narrow, but a U on Mo or W can also open a gap in a crystal that is really a metal.", "The magnetic orders were compared without spin–orbit coupling, which is strong on W, and can change which is lowest.", "r²SCAN+U can choose the wrong magnetic order, or give one to a crystal that really has none."], "caution": "Some of these results are doubtful; see the notes after them.", "values": {"electronic_permittivity": 5.3, "refractive_index": 2.3, "principal_refractive_indices": [2.246, 2.276, 2.385], "birefringence": 0.139, "reflectance_below_the_gap": 0.156, "electronic_polarisability_Å3_per_formula_unit": 17.7, "electronic_permittivity_tensor": [[5.68, 0.04, -0.07], [0.04, 5.18, -0.03], [-0.07, -0.03, 5.06]], "born_charges_e": [{"site": "Co", "mean": 2.64, "tensor": [[2.29, -0.06, 0.06], [0.06, 2.8, 0.11], [0.15, 0.12, 2.83]]}, {"site": "Al", "mean": 3.96, "tensor": [[3.52, 0.12, -0.21], [-0.05, 3.88, 0.08], [-0.06, 0.1, 4.47]]}, {"site": "W1", "mean": 6.48, "tensor": [[8.06, 0.22, -0.34], [0.01, 6.07, 0.06], [-0.3, 0.06, 5.32]]}, {"site": "W2", "mean": 5.76, "tensor": [[6.36, -0.63, -0.87], [-0.26, 5.99, 0.67], [-0.8, 0.66, 4.93]]}, {"site": "O1", "mean": -2.36, "tensor": [[-3.42, -0.88, -0.81], [-0.78, -1.89, 0.28], [-0.79, 0.38, -1.78]]}, {"site": "O2", "mean": -2.21, "tensor": [[-1.85, 0.42, 0.95], [0.76, -2.15, -1.34], [0.98, -1.22, -2.64]]}, {"site": "O3", "mean": -2.19, "tensor": [[-2.69, -0.39, -0.52], [-0.15, -1.86, 0.34], [-0.35, 0.47, -2.02]]}, {"site": "O4", "mean": -2.4, "tensor": [[-1.79, 0.51, 0.84], [0.53, -2.73, -1.51], [0.73, -1.37, -2.67]]}, {"site": "O5", "mean": -2.27, "tensor": [[-1.89, -0.72, 0.92], [-0.67, -2.57, 1.36], [0.85, 1.26, -2.34]]}, {"site": "O6", "mean": -2.59, "tensor": [[-3.15, 0.94, -0.38], [0.47, -2.69, -0.93], [-0.43, -0.9, -1.93]]}, {"site": "O7", "mean": -2.47, "tensor": [[-3.4, 0.91, -0.62], [0.77, -2.15, -0.42], [-0.67, -0.49, -1.86]]}, {"site": "O8", "mean": -2.34, "tensor": [[-2.03, -0.41, 0.99], [-0.68, -2.69, 1.31], [0.69, 0.91, -2.3]]}]}, "structure": {"cell": {"a": 4.993, "b": 5.557, "c": 9.071, "alpha": 90.46, "beta": 89.26, "gamma": 89.06}, "sites": [["Co", "2i", 0.2441, 0.1468, 0.2602], ["Al", "2i", 0.2549, 0.1577, 0.7409], ["W", "2i", 0.2446, 0.6777, 0.9969], ["W", "2i", 0.2444, 0.6625, 0.4962], ["O", "2i", 0.0641, 0.384, 0.1108], ["O", "2i", 0.0696, 0.8604, 0.1352], ["O", "2i", 0.0837, 0.3799, 0.6235], ["O", "2i", 0.1208, 0.8888, 0.6328], ["O", "2i", 0.3843, 0.8955, 0.8745], ["O", "2i", 0.4102, 0.3839, 0.3923], ["O", "2i", 0.4246, 0.3835, 0.8906], ["O", "2i", 0.425, 0.8665, 0.356]], "relaxed_in": "r²SCAN+U (U = 2.3 eV on Co and 3 eV on W)", "starting_structure": "a calculated one from the Materials Project"}, "ground_state": {"method": "r²SCAN+U", "program": "dft", "energy_above_hull_meV_per_atom": 52, "magnetic_order": "antiferromagnetic"}, "notes_on_the_results": {"notes": ["Where the gap without exact exchange is narrow or closed, as it is here, HSE06's electronic permittivity can be far off.", "The remaining notes are on the crystal's structure and ground state.", "A U works against bonds between atoms of Mo or W, and favours moments in their place. In this crystal, atoms of Mo or W have moments, and their polyhedra share edges or faces. Not all such neighbours really bond. But if these do, their moments, their couplings and the gap may be false, and a form with shorter bonds may be more stable. An oxide may also seem much more stable than it is: of 36 with such moments, the U lowered the energy above the hull in 28, and by over 100 meV per atom in 11."]}, "run_times": {"this_property": ["HSE06 single point (48 atoms, 18 k-points, spin-polarised): 1.8 h on 16 vCPUs (Intel Xeon).", "HSE06 DFPT permittivity and Born charges with their ground state (48 atoms, 18 k-points, further k-points of its own for the field's response, spin-polarised): 74 min on 32 vCPUs (Intel Xeon).", "Together these used 69 vCPU-hours."]}}